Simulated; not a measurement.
{"formula": "TlAgHgS2", "space_group": "C2/m", "property": "electric field gradients and quadrupole couplings", "method": {"name": "r²SCAN+rVV10", "program": "dft", "known_error": "These runs use's own PAW data, which differ from the ground state's."}, "notes": ["The gradients are for atoms at rest. Vzz is the tensor's principal value of largest size. A coupling is the size of eQVzz/h, for the isotope's tabulated quadrupole moment Q (Stone, IAEA, INDC(NDS)-0833, 2021). A site's number counts its element's sites in the structure's order.", "Spin–orbit coupling is left out, which can move the gradients at and beside Tl and Hg. In our tests it moved some heavy elements' by next to nothing, and Bi's in Bi₂Se₃ by over half.", "We haven't compared a gradient at Tl and Hg with measurement, so the known error doesn't cover it.", "The remaining notes are on the crystal's structure and ground state.", "r²SCAN+rVV10 puts Cu's and Ag's filled d levels too high, so such a compound's gap is typically 0.6 to 1.1 eV too narrow, and can close."], "values": {"sites": {"Tl": {"Vzz_1e21_V_per_m2": 4.81, "asymmetry": 0.63}, "Ag": {"Vzz_1e21_V_per_m2": 19.3, "asymmetry": 0.23}, "Hg": {"Vzz_1e21_V_per_m2": 56.3, "asymmetry": 0.2, "Vzz_axis": "at 88° to its shortest bond (to S)", "isotope": "201Hg", "quadrupole_coupling_size_MHz": 527, "highest_NQR_line_MHz": 265}, "S1": {"Vzz_1e21_V_per_m2": 6.04, "asymmetry": 0.41, "isotope": "33S", "quadrupole_coupling_size_MHz": 10.1, "highest_NQR_line_MHz": 5.21}, "S2": {"Vzz_1e21_V_per_m2": 7.09, "asymmetry": 0.32, "isotope": "33S", "quadrupole_coupling_size_MHz": 11.9, "highest_NQR_line_MHz": 6.05}}}, "structure": {"cell": {"a": 15.798, "b": 4.132, "c": 7.636, "beta": 99.59}, "sites": [["Tl", "4i", 0.2394, 0, 0.1903], ["Ag", "4i", 0.1249, 0, 0.556], ["Hg", "4i", 0.5002, 0, 0.2178], ["S", "4i", 0.0894, 0, 0.8587], ["S", "4i", 0.352, 0, 0.6222]], "relaxed_in": "r²SCAN+rVV10", "starting_structure": "a calculated one from the Alexandria database"}, "ground_state": {"method": "r²SCAN+rVV10", "program": "dft", "energy_above_hull_meV_per_atom": 45, "magnetic_order": "none"}, "run_times": {"this_property": ["r²SCAN+rVV10 single point with electric field gradients (10 atoms, 160 k-points): 21 s on 4 vCPUs (Intel Xeon)."]}}